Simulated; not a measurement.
{"formula": "CrO2", "space_group": "Pnma", "property": "orbital make-up of the electronic states", "method": {"name": "r²SCAN+U (U = 1 eV on Cr), with Löwdin's projections of the states", "program": "our DFT code", "known_error": "In our tests on eleven compounds of Cr to Ni, VASP's U, which acts on other orbitals than our DFT code's, gave the d states 1 to 9 points more of the valence edge, in one made the lowest empty state another band's, and moved the d states' centre up by up to 0.4 eV and the anion's p down by up to 0.6 in the five where those were compared, while another choice of orbitals often changes a share by 10 to 60% of itself."}, "notes": ["Our DFT code projects the states on free atoms' orbitals, made orthogonal by Löwdin's method, and our own script averages over energy, so counts and shares are approximate.", "A shell's centre is the mean energy of the middle 80% of its filled states, over all its element's atoms, and its marks are the means around their 10% and 90% points. Its count includes its share of the bonds, so a formally empty shell has one too.", "What a shell has below the lowest energy that is counted, as in the 2s bands of N, O and F, is left out, so its count can be short.", "Energies are from the Fermi level, and states are counted down to −12 eV. A shell may have gaps between its marks, so its centre is a mean and needn't be a level. Weight in a distant band can pull a mark far out, and the centre too.", "The U lowers the filled states of the shell that it acts on and raises the empty ones, so these figures depend on its size.", "Densities of states are of both spins, and are converged to about 5%, except beside narrow peaks and in dips. Those at the Fermi level are averaged over about 0.1 eV, so beside a steep edge they take in its tail.", "The rest of the states lies in shells that aren't named, such as most elements' outer s, or in no orbital, as between the atoms. Most metals' empty p shells aren't projected on, so their neighbours' counts and shares take in part of that weight.", "The remaining notes are on the crystal's structure and ground state.", "r²SCAN+U can choose the wrong magnetic order, or give one to a crystal that really has none."], "caution": "The crystal's structure or ground state is in some doubt; see the notes after the results.", "values": {"filled_shells": {"Cr 3d": {"electrons_per_atom": 3.9, "centre_eV": -3.19, "lower_mark_eV": -5.9, "upper_mark_eV": -0.6}, "O 2p": {"electrons_per_atom": 4.8, "centre_eV": -3.63, "lower_mark_eV": -5.8, "upper_mark_eV": -1.3}}, "states_at_the_fermi_level_per_eV_per_atom": 0.14, "mean_states_per_eV_per_atom_in_ranges_from_the_fermi_level": {"−1.5 to 0 eV": 0.52, "−0.3 to 0 eV": 0.35, "0 to 0.3 eV": 0.15, "0 to 1.5 eV": 0.22}, "shares_at_the_fermi_level_percent": {"O 2p": 49, "Cr 3d": 47, "the rest": 4}, "states_at_the_fermi_level_per_eV_per_atom_of_its_element": {"Cr 3d": 0.2, "O 2p": 0.1}}, "structure": {"cell": {"a": 9.192, "b": 2.928, "c": 4.641}, "sites": [["Cr", "4c", 0.1384, 0.25, -0.0121], ["O", "4c", 0.2786, 0.25, 0.6996], ["O", "4c", 0.4612, 0.25, 0.3043]], "relaxed_in": "r²SCAN+U (U = 1 eV on Cr)", "starting_structure": "a calculated one from the Materials Project"}, "ground_state": {"method": "r²SCAN+U", "program": "our DFT code", "energy_above_hull_meV_per_atom": 76, "magnetic_order": "ferromagnetic"}, "notes_on_the_results": {"notes": ["Within 1.5 eV of the Fermi level the density of states, per eV and atom and averaged over about 0.1 eV, is highest (0.78) at −0.95 eV. Within 1.5 eV of the Fermi level it is lowest (0.072) at the upper end of that range.", "The remaining notes are on the crystal's structure and ground state.", "The crystal lies 76 meV per atom above another structure of this formula, one from the Materials Project in space group P4_2/mnm.", "The electrons with a U may settle in several states, and this is the lowest that a search found in this cell.", "The crystal comes out as a metal with its U, which suits insulators: a U favours moments, and an order of charges or orbitals that would open a gap can be missed."]}, "run_times": {"this_property": ["Our DFT code, r²SCAN+U single point with density of states (12 atoms, 384 k-points, 2,156-point k-mesh for the density of states, spin-polarised): 51 s on 16 vCPUs (AMD EPYC)."]}}